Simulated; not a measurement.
{"material": "Re(0001) on Sr-ended SrZrO₃(101) (orthorhombic perovskite structure)", "family": "metal films on oxides and halides", "design": {"metal": "Re(0001)", "substrate": "SrZrO3(101):Sr"}, "interface": "Re(0001) on Sr-ended SrZrO₃(101) (orthorhombic perovskite structure)", "metal_structure": "hcp", "model": "A clean film on a clean face, at 0 K. It is strained to a common cell with at least six of its atoms to a layer, and never to a smaller one or a multiple of that, even where the two lattices match, so it usually meets the face at many different sites. The work of adhesion is the work to part them, or twice the metal's surface energy if that is less. The contact angle follows from it by the Young–Dupré equation.", "method": "r²SCAN+rVV10 with PAW at 450 eV, in the DFT code. The learned potential PET-MAD searched for the face's reconstruction and the film's placing, and DFT relaxed the lowest that it found, with the ceramic's lower half held and the film's outer layers rigid. There is no dipole correction. Each material's crystal and surface energy, and an insulator's band edges, were calculated once beforehand, and aren't among this design's timed runs.", "check_against_measurements": {"summary": "The work of adhesion was compared with published wetting, mostly read at second hand (Harding 1970, Ogino 1973, Li 1992, Gladkikh 2015, and others). Nearly all is of liquid drops, whose works were divided by 0.78, the median ratio of the liquids' measured tensions to the calculated surface energies. On 46 pairs, changes were 0.73 J/m² off, against 0.84 for predicting none, but changes of substrate alone were no better than predicting none, and Fe, Co and Ni on silica came out about 1 J/m² too low. So the least change is supported only for a change of metal. A single contact angle, fitted to all pairs, does better, at 0.60. Pairs that reacted in the laboratory were left out, though some are allowed here, such as Ti on MgO. The angle was not scored, and the height and the barrier are unchecked. Three pairs that were found later, on Y₂O₃ and BaTiO₃, were missed by 0.4 to 0.6 J/m², and leave those figures nearly as they are. Only 16 of the listed crystals were compared, so the rest are unchecked, as are films of Sb, Bi and compounds.", "properties": {"work of adhesion": {"bar": "missed, with an error in a change of 0.73 J/m² where at most 0.45 was allowed, and 73% of signs right where 80% were needed", "least_change_taken_as_resolved": "0.8 J/m²"}}, "failed": {"a work of adhesion's change between two substrates": "an error in a change of 0.68 J/m², against a bar of 0.45 and 0.60 for predicting no change"}}, "warnings": ["This face's ending names its highest atoms, or an ionic crystal's highest cation, which needn't make up its whole outer plane."], "work_of_adhesion_J_per_m2": 1.15, "work_to_part_J_per_m2": 1.15, "work_to_part_before_sides_relax_J_per_m2": 2.32, "work_to_part_by_PET_MAD_J_per_m2": 0.9, "given_back_as_sides_relax_J_per_m2": {"film": 0.78, "ceramic": 0.39}, "contact_angle_degrees": 130, "metal_surface_energy_J_per_m2": 3.21, "ceramic_surface_energy_mean_of_both_faces_J_per_m2": 1.44, "first_layer_above_highest_ceramic_atom_angstrom": 2.58, "first_layer_to_nearest_ceramic_atom": {"Re–Sr": {"least_angstrom": 3.13, "mean_angstrom": 3.47, "film_atoms": 21, "film_atoms_near_the_least": 11, "near_means_within_angstrom": 0.35}, "Re–O": {"least_angstrom": 1.87, "mean_angstrom": 3.29, "film_atoms": 21, "film_atoms_near_the_least": 3, "near_means_within_angstrom": 0.35}, "Re–Zr": {"least_angstrom": 4.14, "mean_angstrom": 5.19, "film_atoms": 21, "film_atoms_near_the_least": 3, "near_means_within_angstrom": 0.35}}, "in_the_top_angstrom_of_a_cell_of_the_bare_face": "4 O and 4 Sr", "area_angstrom2": 134.3, "film_principal_strains": [0.0293, -0.0529], "angle_as_laid_between_film_shortest_in_plane_bond_and_face_shortest_repeat_degrees": 0.0, "k_mesh": [3, 2, 1], "electron_barrier_with_HSE06_edges_eV": 1.89, "ceramic_HSE06_gap_on_its_mesh_eV": 5.34, "barrier_range_over_the_middle_atoms_eV": 1.5, "barrier_definition": "The bulk's HSE06 conduction edge, lined up on the electrostatic potential at the slab's middle atoms, less the slab's r²SCAN+rVV10 Fermi level. The range is the span of those atoms' line-ups. That span is between single sites of a thin, relaxed slab, and isn't the mean's error. In 173 test designs the innermost atoms alone moved the mean by at most about 0.25 eV.", "bulk_HSE06_and_r2SCAN_edges_seconds_on_16_CPUs": 61, "crystals": ["SrZrO₃ is indexed in Pnma, with a = 5.824 Å, b = 8.187 Å, c = 5.776 Å, as DFT relaxed it. It started from the Crystallography Open Database's entry 1528398, which PET-MAD relaxed first."], "structure_relaxed_by_PET_MAD": {"cell_angstrom": [[0.0, -8.187, 0.0], [16.406, 0.0, 0.0], [0.0, 0.0, 27.218]], "elements": ["Sr", "Sr", "Sr", "Sr", "O", "O", "O", "O", "O", "O", "O", "O", "Sr", "Sr", "Sr", "Sr", "O", "O", "O", "O", "O", "O", "O", "O", "Zr", "Zr", "Zr", "Zr", "Zr", "Zr", "Zr", "Zr", "O", "O", "O", "O", "O", "O", "O", "O", "Sr", "Sr", "Sr", "Sr", "O", "O", "O", "O", "O", "O", "O", "O", "Sr", "Sr", "Sr", "Sr", "O", "O", "O", "O", "O", "O", "O", "O", "Zr", "Zr", "Zr", "Zr", "Zr", "Zr", "Zr", "Zr", "O", "O", "O", "O", "O", "O", "O", "O", "Re", "Re", "Re", "Re", "Re", "Re", "Re", "Re", "Re", "Re", "Re", "Re", "Re", "Re", "Re", "Re", "Re", "Re", "Re", "Re", "Re", "Re", "Re", "Re", "Re", "Re", "Re", "Re", "Re", "Re", "Re", "Re", "Re", "Re", "Re", "Re", "Re", "Re", "Re", "Re", "Re", "Re", "Re", "Re", "Re", "Re", "Re", "Re", "Re", "Re", "Re", "Re", "Re", "Re", "Re", "Re", "Re", "Re", "Re", "Re", "Re", "Re", "Re", "Re", "Re", "Re", "Re", "Re", "Re", "Re", "Re", "Re", "Re", "Re", "Re", "Re", "Re", "Re", "Re", "Re", "Re", "Re", "Re", "Re"], "positions_angstrom": [[14.174, -6.263, 12.072], [6.31, -6.163, 11.982], [10.005, -6.133, 12.049], [1.899, -6.237, 12.055], [12.496, -3.761, 11.966], [4.399, -3.739, 12.241], [12.672, -0.262, 11.953], [4.425, -0.468, 12.224], [16.085, -4.298, 12.331], [7.985, -4.394, 11.952], [16.198, -7.672, 11.976], [8.01, -7.927, 11.976], [10.621, -2.028, 11.939], [2.191, -2.031, 11.861], [14.373, -2.038, 11.919], [6.64, -2.097, 11.994], [8.55, -2.06, 10.347], [0.201, -2.05, 10.44], [10.304, -4.512, 10.194], [2.093, -4.31, 10.429], [10.319, -7.815, 10.246], [2.144, -7.98, 10.333], [12.752, -6.137, 10.108], [4.403, -6.156, 10.282], [8.308, -0.018, 10.013], [0.015, 0.016, 10.062], [8.305, -4.1, 10.0], [0.047, -4.052, 9.955], [12.358, -8.197, 9.987], [4.178, -8.236, 9.986], [12.343, -4.094, 10.014], [4.166, -4.077, 10.018], [11.972, -2.044, 9.696], [3.759, -2.067, 9.758], [14.455, -3.804, 9.751], [6.159, -3.806, 9.756], [14.437, -0.267, 9.652], [6.179, -0.313, 9.746], [16.354, -6.082, 9.618], [7.979, -6.156, 9.616], [10.238, -6.141, 8.07], [2.035, -6.141, 8.07], [14.284, -6.141, 8.014], [6.082, -6.141, 8.014], [8.586, -3.769, 7.916], [0.383, -3.769, 7.916], [8.586, -0.325, 7.916], [0.383, -0.325, 7.916], [12.092, -4.418, 7.914], [3.889, -4.418, 7.914], [12.092, -7.863, 7.914], [3.889, -7.863, 7.914], [14.596, -2.047, 7.815], [6.393, -2.047, 7.815], [10.456, -2.051, 7.576], [2.253, -2.051, 7.576], [12.546, -2.051, 6.148], [4.343, -2.051, 6.148], [14.458, -4.208, 6.286], [6.255, -4.208, 6.286], [14.457, -8.082, 6.282], [6.254, -8.082, 6.282], [8.42, -6.143, 6.198], [0.217, -6.143, 6.198], [12.399, -8.124, 5.964], [4.196, -8.124, 5.964], [8.329, -0.016, 5.985], [0.126, -0.016, 5.985], [8.323, -4.082, 5.985], [0.12, -4.082, 5.985], [12.395, -4.167, 5.963], [4.192, -4.167, 5.963], [16.303, -2.052, 5.69], [8.1, -2.052, 5.69], [10.363, -3.95, 5.731], [2.16, -3.95, 5.731], [10.367, -0.163, 5.724], [2.164, -0.163, 5.724], [12.426, -6.146, 5.5], [4.224, -6.146, 5.5], [4.29, -14.426, 14.981], [4.465, -8.672, 14.133], [6.685, -7.515, 15.071], [4.354, -11.957, 14.149], [6.402, -10.256, 15.13], [8.967, -8.729, 15.015], [11.402, -7.204, 15.051], [6.649, -12.927, 15.095], [8.938, -11.431, 15.031], [11.398, -9.93, 15.107], [13.732, -8.466, 15.048], [16.122, -6.99, 14.962], [9.017, -14.167, 15.129], [11.389, -12.64, 15.028], [13.806, -11.224, 15.121], [16.142, -9.73, 15.096], [18.545, -8.19, 15.154], [13.758, -13.902, 15.1], [16.096, -12.356, 14.198], [18.555, -10.889, 14.992], [18.231, -13.517, 15.11], [3.604, -7.73, 17.239], [3.655, -10.43, 16.996], [5.888, -8.865, 17.262], [3.531, -13.16, 17.275], [5.862, -11.649, 17.28], [8.227, -10.089, 17.198], [10.568, -8.572, 17.197], [5.866, -14.353, 17.193], [8.234, -12.815, 17.254], [10.56, -11.307, 17.198], [12.936, -9.763, 17.244], [15.306, -8.204, 17.185], [8.24, -7.36, 17.269], [10.594, -14.021, 17.217], [12.905, -12.51, 17.262], [15.288, -10.94, 17.265], [17.656, -9.387, 17.302], [12.926, -7.058, 17.233], [15.308, -13.64, 17.14], [17.568, -12.078, 17.18], [17.592, -6.672, 17.243], [4.342, -14.568, 19.493], [4.342, -9.109, 19.493], [6.686, -7.55, 19.493], [4.342, -11.839, 19.493], [6.686, -10.279, 19.493], [9.03, -8.72, 19.493], [11.373, -7.16, 19.493], [6.686, -13.008, 19.493], [9.03, -11.449, 19.493], [11.373, -9.889, 19.493], [13.717, -8.33, 19.493], [16.06, -6.77, 19.493], [9.03, -14.178, 19.493], [11.373, -12.618, 19.493], [13.717, -11.059, 19.493], [16.06, -9.499, 19.493], [18.404, -7.94, 19.493], [13.717, -13.788, 19.493], [16.06, -12.228, 19.493], [18.404, -10.669, 19.493], [18.404, -13.398, 19.493], [3.561, -7.81, 21.718], [3.561, -10.539, 21.718], [5.905, -8.979, 21.718], [3.561, -13.268, 21.718], [5.905, -11.709, 21.718], [8.248, -10.149, 21.718], [10.592, -8.59, 21.718], [5.905, -14.438, 21.718], [8.248, -12.878, 21.718], [10.592, -11.319, 21.718], [12.936, -9.759, 21.718], [15.279, -8.2, 21.718], [8.248, -7.42, 21.718], [10.592, -14.048, 21.718], [12.936, -12.488, 21.718], [15.279, -10.929, 21.718], [17.623, -9.369, 21.718], [12.936, -7.03, 21.718], [15.279, -13.658, 21.718], [17.623, -12.098, 21.718], [17.623, -6.64, 21.718]]}, "structure_relaxed_by_DFT": {"cell_angstrom": [[0.0, -8.187, 0.0], [16.406, 0.0, 0.0], [0.0, 0.0, 27.218]], "elements": ["Sr", "Sr", "Sr", "Sr", "O", "O", "O", "O", "O", "O", "O", "O", "Sr", "Sr", "Sr", "Sr", "O", "O", "O", "O", "O", "O", "O", "O", "Zr", "Zr", "Zr", "Zr", "Zr", "Zr", "Zr", "Zr", "O", "O", "O", "O", "O", "O", "O", "O", "Sr", "Sr", "Sr", "Sr", "O", "O", "O", "O", "O", "O", "O", "O", "Sr", "Sr", "Sr", "Sr", "O", "O", "O", "O", "O", "O", "O", "O", "Zr", "Zr", "Zr", "Zr", "Zr", "Zr", "Zr", "Zr", "O", "O", "O", "O", "O", "O", "O", "O", "Re", "Re", "Re", "Re", "Re", "Re", "Re", "Re", "Re", "Re", "Re", "Re", "Re", "Re", "Re", "Re", "Re", "Re", "Re", "Re", "Re", "Re", "Re", "Re", "Re", "Re", "Re", "Re", "Re", "Re", "Re", "Re", "Re", "Re", "Re", "Re", "Re", "Re", "Re", "Re", "Re", "Re", "Re", "Re", "Re", "Re", "Re", "Re", "Re", "Re", "Re", "Re", "Re", "Re", "Re", "Re", "Re", "Re", "Re", "Re", "Re", "Re", "Re", "Re", "Re", "Re", "Re", "Re", "Re", "Re", "Re", "Re", "Re", "Re", "Re", "Re", "Re", "Re", "Re", "Re", "Re", "Re", "Re", "Re"], "positions_angstrom": [[14.224, -6.284, 12.019], [6.336, -6.156, 11.932], [10.038, -6.137, 12.022], [1.854, -6.235, 12.029], [12.495, -3.709, 11.957], [4.422, -3.735, 12.215], [12.651, -0.258, 11.954], [4.411, -0.51, 12.213], [16.09, -4.305, 12.334], [8.023, -4.391, 11.962], [16.208, -7.709, 11.965], [8.032, -7.928, 11.977], [10.601, -2.015, 11.905], [2.199, -2.05, 11.81], [14.377, -2.018, 11.884], [6.602, -2.095, 11.925], [8.553, -2.06, 10.325], [0.202, -2.057, 10.428], [10.31, -4.506, 10.189], [2.095, -4.308, 10.43], [10.32, -7.817, 10.23], [2.144, -7.99, 10.321], [12.74, -6.135, 10.117], [4.406, -6.162, 10.28], [8.314, -0.018, 10.008], [0.025, -0.001, 10.046], [8.317, -4.1, 9.997], [0.048, -4.054, 9.939], [12.357, -8.198, 9.978], [4.173, -8.237, 9.962], [12.347, -4.088, 10.014], [4.169, -4.086, 10.005], [11.992, -2.042, 9.671], [3.776, -2.071, 9.736], [14.456, -3.816, 9.76], [6.168, -3.808, 9.78], [14.437, -0.266, 9.669], [6.183, -0.319, 9.774], [16.351, -6.089, 9.65], [7.967, -6.154, 9.634], [10.238, -6.141, 8.07], [2.035, -6.141, 8.07], [14.284, -6.141, 8.014], [6.082, -6.141, 8.014], [8.586, -3.769, 7.916], [0.383, -3.769, 7.916], [8.586, -0.325, 7.916], [0.383, -0.325, 7.916], [12.092, -4.418, 7.914], [3.889, -4.418, 7.914], [12.092, -7.863, 7.914], [3.889, -7.863, 7.914], [14.596, -2.047, 7.815], [6.393, -2.047, 7.815], [10.456, -2.051, 7.576], [2.253, -2.051, 7.576], [12.546, -2.051, 6.148], [4.343, -2.051, 6.148], [14.458, -4.208, 6.286], [6.255, -4.208, 6.286], [14.457, -8.082, 6.282], [6.254, -8.082, 6.282], [8.42, -6.143, 6.198], [0.217, -6.143, 6.198], [12.399, -8.124, 5.964], [4.196, -8.124, 5.964], [8.329, -0.016, 5.985], [0.126, -0.016, 5.985], [8.323, -4.082, 5.985], [0.12, -4.082, 5.985], [12.395, -4.167, 5.963], [4.192, -4.167, 5.963], [16.303, -2.052, 5.69], [8.1, -2.052, 5.69], [10.363, -3.95, 5.731], [2.16, -3.95, 5.731], [10.367, -0.163, 5.724], [2.164, -0.163, 5.724], [12.426, -6.146, 5.5], [4.224, -6.146, 5.5], [4.29, -14.465, 14.966], [4.409, -8.736, 14.105], [6.672, -7.525, 15.054], [4.301, -11.939, 14.125], [6.329, -10.292, 15.094], [8.937, -8.73, 14.962], [11.4, -7.188, 15.019], [6.644, -12.962, 15.072], [8.912, -11.421, 15.001], [11.365, -9.914, 15.065], [13.756, -8.42, 15.018], [16.109, -6.979, 14.954], [8.996, -14.167, 15.082], [11.397, -12.634, 15.026], [13.76, -11.172, 15.07], [16.139, -9.737, 15.059], [18.509, -8.177, 15.134], [13.791, -13.856, 15.06], [16.122, -12.344, 14.199], [18.58, -10.87, 14.933], [18.245, -13.509, 15.09], [3.614, -7.725, 17.166], [3.653, -10.434, 16.964], [5.886, -8.867, 17.18], [3.522, -13.158, 17.206], [5.853, -11.65, 17.205], [8.209, -10.1, 17.125], [10.569, -8.584, 17.108], [5.881, -14.342, 17.159], [8.229, -12.823, 17.156], [10.558, -11.31, 17.111], [12.949, -9.772, 17.155], [15.301, -8.232, 17.123], [8.251, -7.372, 17.173], [10.594, -14.033, 17.122], [12.914, -12.51, 17.176], [15.286, -10.981, 17.149], [17.67, -9.385, 17.243], [12.94, -7.052, 17.145], [15.309, -13.67, 17.082], [17.57, -12.064, 17.128], [17.624, -6.649, 17.192], [4.336, -14.586, 19.45], [4.336, -9.128, 19.45], [6.68, -7.569, 19.45], [4.336, -11.857, 19.45], [6.68, -10.298, 19.45], [9.023, -8.738, 19.45], [11.367, -7.179, 19.45], [6.68, -13.027, 19.45], [9.023, -11.468, 19.45], [11.367, -9.908, 19.45], [13.711, -8.348, 19.45], [16.054, -6.789, 19.45], [9.023, -14.197, 19.45], [11.367, -12.637, 19.45], [13.711, -11.078, 19.45], [16.054, -9.518, 19.45], [18.398, -7.959, 19.45], [13.711, -13.807, 19.45], [16.054, -12.247, 19.45], [18.398, -10.688, 19.45], [18.398, -13.417, 19.45], [3.555, -7.829, 21.675], [3.555, -10.558, 21.675], [5.898, -8.998, 21.675], [3.555, -13.287, 21.675], [5.898, -11.727, 21.675], [8.242, -10.168, 21.675], [10.586, -8.608, 21.675], [5.898, -14.456, 21.675], [8.242, -12.897, 21.675], [10.586, -11.338, 21.675], [12.929, -9.778, 21.675], [15.273, -8.218, 21.675], [8.242, -7.439, 21.675], [10.586, -14.067, 21.675], [12.929, -12.507, 21.675], [15.273, -10.948, 21.675], [17.617, -9.388, 21.675], [12.929, -7.049, 21.675], [15.273, -13.677, 21.675], [17.617, -12.117, 21.675], [17.617, -6.659, 21.675]]}, "notes_on_the_results": {"warnings": ["The ceramic's top, from which the height is taken, is at its highest O, and 0.30 Å above the bare face's. Of the atoms in its outer 1 Å, 3 of 8 O have risen by 0.20 to 0.30 Å and 2 of 8 Sr have risen by 0.11 to 0.12 Å. The rest have kept their heights within 0.1 Å."]}, "run_times": ["search of a film's placings with PET-MAD (164 atoms): 225 s on 16 vCPUs (AMD EPYC).", "r²SCAN+rVV10 relaxation of a slab, 5 runs (80 to 164 atoms): 66 to 1,306 s each on 16 vCPUs (AMD EPYC).", "r²SCAN+rVV10 levels of a slab (164 atoms): 144 s on 16 vCPUs (AMD EPYC)."]}